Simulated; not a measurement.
{"formula": "Ba6Sc2Ti4O17", "space_group": "P6_3/mmc", "property": "spin–orbit splittings at the band edges", "method": {"name": "r²SCAN with spin–orbit coupling", "program": "dft", "known_error": "In our tests on 11 semiconductors with no atom heavier than tellurium, r²SCAN's split-off energies were typically 5% under the measured ones (in Carrier and Wei, arXiv:cond-mat/0403409), while its gaps are usually too narrow, and its spin splittings have had only one test against measurement (Sakano et al., arXiv:1205.3005)."}, "notes": ["The bands, and so the gap, were made self-consistent with spin–orbit coupling, with no atom moved.", "The crystal has an inversion, which with time reversal keeps every level twofold, so no band's spins are split.", "The remaining notes are on the crystal's structure and ground state.", "In a wide-gap oxide of Ti, V, Nb, Ta, Mo or W, the gap in r²SCAN is typically 0 to 15% below the measured edge of absorption, by our tests."], "values": {"r²SCAN_gap_without_the_coupling_eV": 3.08, "r²SCAN_gap_with_the_coupling_eV": 3.08, "valence_top_at": "Γ", "conduction_bottom_at": "Γ", "valence_spin_splitting_meV": 0, "valence_spin_splitting_coefficient_α_eV_Å": 0, "conduction_spin_splitting_meV": 0, "conduction_spin_splitting_coefficient_α_eV_Å": 0}, "structure": {"cell": {"a": 5.827, "c": 29.142}, "sites": [["Ba", "2a", 0, 0, 0], ["Ba", "2b", 0, 0, 0.25], ["Ba", "4f", "1/3", "2/3", 0.09], ["Ba", "4f", "1/3", "2/3", 0.681], ["Sc", "4e", 0, 0, 0.1281], ["Ti", "4f", "1/3", "2/3", 0.2033], ["Ti", "4f", "1/3", "2/3", 0.5577], ["O", "4f", "1/3", "2/3", 0.0027], ["O", "6h", 0.4823, 0.9646, 0.25], ["O", "12k", 0.165, 0.33, 0.5811], ["O", "12k", 0.171, 0.342, 0.1682]], "relaxed_in": "r²SCAN", "starting_structure": "a guess, made by putting other elements into another crystal's structure, and relaxing or resizing it with learned potentials"}, "ground_state": {"method": "r²SCAN", "program": "dft", "energy_above_hull_meV_per_atom": 0, "magnetic_order": "none"}, "notes_on_the_results": {"notes": ["Without the coupling, neither edge is a threefold level that lies clear of the other bands, so no split-off energy is given."]}, "run_times": {"this_property": ["r²SCAN+SOC single point with band energies (58 atoms, 16 k-points, with a search for the band edges over many further k-points): 94 s on 16 vCPUs (Intel Xeon)."]}}